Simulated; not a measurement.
{"formula": "KTlGe2Cl6", "space_group": "C2/c", "property": "orbital make-up of the electronic states", "method": {"name": "r²SCAN+rVV10, with Löwdin's projections of the states", "program": "our DFT code", "known_error": "In our tests on 61 crystals, our DFT code and VASP agreed within 0.05 eV on a centre and 1 point on a share nine times in ten, but another choice of orbitals often changes a share by 10 to 60% of itself, and typically moves a centre by 0.1 eV, or by 0.3 for an early metal's d and 0.7 for a metal's p."}, "notes": ["Our DFT code projects the states on free atoms' orbitals, made orthogonal by Löwdin's method, and our own script averages over energy, so counts and shares are approximate.", "A shell's centre is the mean energy of the middle 80% of its filled states, over all its element's atoms, and its marks are the means around their 10% and 90% points. Its count includes its share of the bonds, so a formally empty shell has one too.", "Energies are from the valence-band top, and states are counted down to −17 eV. A shell may have gaps between its marks, so its centre is a mean and needn't be a level. Weight in a distant band can pull a mark far out, and the centre too.", "The shares of the highest filled and the lowest empty state are means over any states that are degenerate with them. Those within 0.3 eV can differ, since a flatter band nearby can outweigh that state.", "The rest of the states lies in shells that aren't named, such as most elements' outer s, or in no orbital, as between the atoms. Most metals' empty p shells aren't projected on, so their neighbours' counts and shares take in part of that weight.", "These states are calculated without spin–orbit coupling, which would split Tl 6p.", "The remaining notes are on the crystal's structure and ground state.", "Without spin–orbit coupling, the gap in r²SCAN+rVV10 of a halide of Tl or Pb is typically about 10% too narrow.", "With spin–orbit coupling a gap in r²SCAN+rVV10 is usually too narrow, so it needn't be nearer the real one than the gap without."], "caution": "The crystal's structure or ground state is in some doubt; see the notes after the results.", "structure": {"cell": {"a": 11.894, "b": 11.909, "c": 9.081, "beta": 116.12}, "sites": [["K", "4e", 0, 0.1231, 0.25], ["Tl", "4e", 0, 0.7076, 0.25], ["Ge", "8f", 0.1676, 0.4078, 0.2095], ["Cl", "8f", 0.1119, 0.0868, 0.6516], ["Cl", "8f", 0.1744, 0.2227, 0.1218], ["Cl", "8f", 0.1418, 0.362, 0.44]], "relaxed_in": "r²SCAN+rVV10", "starting_structure": "a calculated one from the Alexandria database"}, "values": {"filled_shells": {"K 3p": {"electrons_per_atom": 6.0, "centre_eV": -11.91, "lower_mark_eV": -12.0, "upper_mark_eV": -11.9}, "Tl 6s": {"electrons_per_atom": 1.9, "centre_eV": -3.5, "lower_mark_eV": -4.7, "upper_mark_eV": -1.1}, "Tl 6p": {"electrons_per_atom": 0.7, "centre_eV": null, "lower_mark_eV": null, "upper_mark_eV": -1.0}, "Ge 4s": {"electrons_per_atom": 1.8, "centre_eV": -5.25, "lower_mark_eV": -10.7, "upper_mark_eV": -0.2}, "Ge 4p": {"electrons_per_atom": 1.7, "centre_eV": null, "lower_mark_eV": null, "upper_mark_eV": -0.3}, "Cl 3p": {"electrons_per_atom": 5.4, "centre_eV": -2.19, "lower_mark_eV": -4.3, "upper_mark_eV": -0.9}}, "shares_within_0.3_eV_of_the_valence_band_top_percent": {"Cl 3p": 59, "Ge 4s": 24, "Ge 4p": 15, "Tl 6s": 1, "Tl 6p": 1, "the rest": 1}, "shares_within_0.3_eV_of_the_conduction_band_bottom_percent": {"Ge 4p": 40, "Tl 6p": 35, "Cl 3p": 13, "Ge 4s": 2, "Tl 6s": 2, "the rest": 9}, "shares_of_the_highest_filled_state_percent": {"Cl 3p": 57, "Ge 4s": 24, "Ge 4p": 14, "Tl 6s": 3, "Tl 6p": 1, "the rest": 1}, "shares_of_the_lowest_empty_state_percent": {"Ge 4p": 42, "Tl 6p": 33, "Cl 3p": 13, "Tl 6s": 2, "Ge 4s": 2, "the rest": 8}}, "ground_state": {"method": "r²SCAN+rVV10", "program": "our DFT code", "energy_above_hull_meV_per_atom": 34, "magnetic_order": "none"}, "notes_on_the_results": {"notes": ["Part of Tl 6p lies far down, among the s bands, which pull its lower mark down to −14.9 eV, and can pull its centre too, which comes out at −4.62 eV, so neither is given as a value.", "Part of Ge 4p lies far down, among the s bands, which pull its lower mark down to −14.6 eV, and can pull its centre too, which comes out at −4.12 eV, so neither is given as a value.", "The highest energy at which K 3p holds most of the states is −11.81 eV, and the next band begins 1.75 eV above that.", "The remaining notes are on the crystal's structure and ground state.", "The crystal's relaxation moved far from the starting structure."]}, "run_times": {"this_property": ["Our DFT code, r²SCAN+rVV10 single point with density of states (20 atoms, 48 k-points, 7×7×7 k-mesh for the density of states): 46 s on 16 vCPUs (AMD EPYC)."]}}